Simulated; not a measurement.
{"formula": "Ca3Cu2Zn2Si4", "space_group": "Immm", "property": "electric field gradients and quadrupole couplings", "method": {"name": "r²SCAN", "program": "dft", "known_error": "In our tests on 74 crystals, 83 quadrupole couplings of various elements lay typically 10% from the measured ones, and within 25% four times in five, though small ones can be far off."}, "notes": ["The gradients are for atoms at rest. Vzz is the tensor's principal value of largest size. A coupling is the size of eQVzz/h, for the isotope's tabulated quadrupole moment Q (Stone, IAEA, INDC(NDS)-0833, 2021). A site's number counts its element's sites in the structure's order."], "caution": "Some of these results are doubtful; see the notes after them.", "values": {"sites": {"Ca1": {"Vzz_1e21_V_per_m2": -0.71, "asymmetry": 0.3, "isotope": "43Ca", "quadrupole_coupling_size_MHz": 0.697, "highest_NQR_line_MHz": 0.148}, "Ca2": {"Vzz_1e21_V_per_m2": -0.88, "asymmetry": 0.72, "isotope": "43Ca", "quadrupole_coupling_size_MHz": 0.871, "highest_NQR_line_MHz": 0.176}, "Cu": {"Vzz_1e21_V_per_m2": 7.73, "asymmetry": 0.21, "Vzz_axis": "along b", "isotope": "63Cu", "quadrupole_coupling_size_MHz": 41.1, "highest_NQR_line_MHz": 20.7}, "Zn": {"Vzz_1e21_V_per_m2": -2.52, "asymmetry": 0.12, "isotope": "67Zn", "quadrupole_coupling_size_MHz": 7.44, "highest_NQR_line_MHz": 2.22}, "Si1": {"Vzz_1e21_V_per_m2": 1.78, "asymmetry": 0.93}, "Si2": {"Vzz_1e21_V_per_m2": -1.5, "asymmetry": 0.35}}}, "structure": {"cell": {"a": 4.074, "b": 4.125, "c": 24.583}, "sites": [["Ca", "2a", 0, 0, 0], ["Ca", "4j", 0.5, 0, 0.1448], ["Cu", "4j", 0.5, 0, 0.4056], ["Zn", "4i", 0, 0, 0.2501], ["Si", "4i", 0, 0, 0.4523], ["Si", "4j", 0.5, 0, 0.3109]], "relaxed_in": "r²SCAN", "starting_structure": "a calculated one from the Open Quantum Materials Database"}, "ground_state": {"method": "r²SCAN", "program": "dft", "energy_above_hull_meV_per_atom": 41, "magnetic_order": "none"}, "notes_on_the_results": {"notes": ["By Löwdin's projections, Cu's d orbitals hold 9.71 electrons, and dxy + dx²−y² − (dxz + dyz)/2 − dz² is −0.07, with z along the axis of Vzz. These counts move charge from anions to cations, so they compare only between sites with like neighbours, and to about 0.03 electron. A positive imbalance makes Vzz more positive, but uneven p orbitals, which aren't counted, often outweigh it.", "At Ca1, Ca2, Zn, Si1 and Si2, a coarser mesh of k-points may change the gradient by up to a quarter, or by 0.04 × 10²¹ V/m² where it is small.", "Where the asymmetry is near 1, Vzz's sign and axis say little."]}, "run_times": {"this_property": ["r²SCAN single point with electric field gradients, 2 runs (11 atoms): 13 s (560 k-points) and 16 s (960 k-points) on 16 vCPUs.", "r²SCAN single point (11 atoms, 560 k-points): 14 s on 16 vCPUs (AMD EPYC).", "Together these used 11 vCPU-minutes."]}}